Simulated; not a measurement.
{"formula": "Cr2F7", "space_group": "Imma", "property": "electric field gradients and quadrupole couplings", "method": {"name": "r²SCAN+U (U = 1 eV on Cr)", "program": "dft", "known_error": "In our tests on 74 crystals, none a known magnet or with a U, 83 quadrupole couplings lay typically 10% from the measured ones, but small ones can be far off, and in four salts with nearly degenerate d orbitals Fe's Mössbauer splittings were mostly 1.6 to 3 times too large."}, "notes": ["The gradients are for atoms at rest. Vzz is the tensor's principal value of largest size. A coupling is the size of eQVzz/h, for the isotope's tabulated quadrupole moment Q (Stone, IAEA, INDC(NDS)-0833, 2021). A site's number counts its element's sites in the structure's order.", "The remaining notes are on the crystal's structure and ground state.", "In our tests on five chlorides and bromides, the gap in r²SCAN with a U was up to 1.5 eV too narrow. We have tested no fluoride, whose gap may be several eV too narrow.", "r²SCAN+U can choose the wrong magnetic order, or give one to a crystal that really has none."], "caution": "The crystal's structure or ground state is in some doubt; see the notes after the results.", "values": {"sites": {"Cr1": {"Vzz_1e21_V_per_m2": 13.1, "asymmetry": 0.11, "Vzz_axis": "towards a neighbouring F", "isotope": "53Cr", "quadrupole_coupling_size_MHz": 47.6, "highest_NQR_line_MHz": 23.9}, "Cr2": {"Vzz_1e21_V_per_m2": -1.74, "asymmetry": 0.08, "isotope": "53Cr", "quadrupole_coupling_size_MHz": 6.3, "highest_NQR_line_MHz": 3.16}, "F1": {"Vzz_1e21_V_per_m2": 12.8, "asymmetry": 0.28}, "F2": {"Vzz_1e21_V_per_m2": -9.99, "asymmetry": 0.34}, "F3": {"Vzz_1e21_V_per_m2": 13.6, "asymmetry": 0.3}}}, "structure": {"cell": {"a": 7.162, "b": 10.532, "c": 6.381}, "sites": [["Cr", "4a", 0, 0, 0], ["Cr", "4c", 0.25, 0.25, 0.25], ["F", "4e", 0, 0.25, 0.3508], ["F", "8h", 0, 0.0372, 0.7345], ["F", "16j", 0.1863, 0.1235, 0.047]], "relaxed_in": "r²SCAN+U (U = 1 eV on Cr)", "starting_structure": "a guess, made by putting other elements into another crystal's structure, and relaxing or resizing it with learned potentials"}, "ground_state": {"method": "r²SCAN+U", "program": "dft", "energy_above_hull_meV_per_atom": 26, "magnetic_order": "antiferromagnetic"}, "notes_on_the_results": {"notes": ["By Löwdin's projections, Cr1's d orbitals hold 3.93 electrons, and dxy + dx²−y² − (dxz + dyz)/2 − dz² is +0.35, with z along the axis of Vzz; Cr2's d orbitals hold 4.00 electrons, and dxy + dx²−y² − (dxz + dyz)/2 − dz² is −0.03, with z along the axis of Vzz. These counts move charge from anions to cations, so they compare only between sites with like neighbours, and to about 0.03 electron. A positive imbalance makes Vzz more positive, but uneven p orbitals, which aren't counted, often outweigh it.", "The gradients are those of the magnetic state, whose order, uneven filling of the orbitals or slight distortion can give a site a gradient or an asymmetry that the structure's symmetry forbids. Where it makes a site's atoms differ, the largest is given. Vzz runs from −1.74 to +0.50 at Cr2. An NQR line leaves out the hyperfine field of that order, which would split it.", "The remaining notes are on the crystal's structure and ground state.", "Another structure of this formula, one built by analogy with a form of Mn₂F₇, in space group P2_1, lies 19 meV per atom below the crystal.", "The electrons with a U may settle in several states, and this is the lowest that a search found in this cell."]}, "run_times": {"this_property": ["r²SCAN+U single point with electric field gradients (36 atoms, 80 k-points, spin-polarised): 1.8 min on 16 vCPUs (AMD EPYC).", "r²SCAN+U single point (36 atoms, 80 k-points, spin-polarised): 2.1 min on 16 vCPUs (AMD EPYC).", "Together these used 62 vCPU-minutes."]}}